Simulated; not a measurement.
{"formula": "Cs2Sn(NH2)6", "space_group": "P-3", "property": "infrared spectrum", "method": {"name": "r²SCAN+rVV10, from the harmonic vibrations at Γ and the Born charges, with the response to a field in r²SCAN", "program": "dft", "known_error": "In our tests of r²SCAN on 200 measured infrared and Raman lines of 41 crystals, half of the frequencies were within 1.6% and nine in ten within 7%, soft ones worst, but no intensity was compared with a measurement."}, "notes": ["By symmetry, the optical modes are 10Ag + 10Eg, seen in Raman spectra alone; and 10Au + 10Eu, seen in infrared spectra alone.", "Only a few kinds of bond are examined in naming a mode's motion, so it may also stretch others.", "The lines are at their harmonic, transverse frequencies. Stability away from Γ wasn't calculated. Intensities are areas, averaged over directions and for a mole of the formula as it's written. A relative one has the largest as 100, and is null where symmetry forbids the line. Brackets give the direction of the field that is absorbed. Only the main shares of the kinetic energy are given.", "Harmonic stretches of bonds to H lie several per cent above the real ones.", "The values leave out spin–orbit coupling.", "The remaining notes are on the crystal's structure and ground state.", "The gap in r²SCAN+rVV10 is typically 20 to 30% too narrow, by our tests."], "caution": "Some of these results are doubtful; see the notes after them.", "values": {"infrared_active_lines": 20, "strongest_line_cm-1": 629, "its_intensity_km_per_mol": 1203, "total_intensity_km_per_mol": 4156, "highest_polar_longitudinal_frequency_cm-1": 3512, "lines": [{"frequency_cm-1": 40, "symmetry": "Ag", "relative_intensity": null, "raman_active": true, "kinetic_energy": "Cs 99%"}, {"frequency_cm-1": 63, "symmetry": "Eg", "relative_intensity": null, "raman_active": true, "kinetic_energy": "Cs 97%"}, {"frequency_cm-1": 71, "symmetry": "Au (∥ c)", "relative_intensity": 2, "raman_active": false, "kinetic_energy": "Cs 44%, Sn 38%, N 16%"}, {"frequency_cm-1": 89, "symmetry": "Eu (⊥ c)", "relative_intensity": 9, "raman_active": false, "kinetic_energy": "Cs 42%, Sn 40%, N 16%"}, {"frequency_cm-1": 154, "symmetry": "Eg", "relative_intensity": null, "raman_active": true, "kinetic_energy": "N 87%", "motion": "shifts NH₂ groups"}, {"frequency_cm-1": 176, "symmetry": "Ag", "relative_intensity": null, "raman_active": true, "kinetic_energy": "N 84%, H 15%", "motion": "shifts NH₂ groups"}, {"frequency_cm-1": 212, "symmetry": "Au (∥ c)", "relative_intensity": 17, "raman_active": false, "kinetic_energy": "N 60%, H 20%, Sn 19%", "motion": "shifts NH₂ groups"}, {"frequency_cm-1": 224, "symmetry": "Eu (⊥ c)", "relative_intensity": 14, "raman_active": false, "kinetic_energy": "N 73%, H 16%", "motion": "shifts NH₂ groups"}, {"frequency_cm-1": 257, "symmetry": "Eu (⊥ c)", "relative_intensity": 17, "raman_active": false, "kinetic_energy": "N 72%, H 18%", "motion": "shifts NH₂ groups"}, {"frequency_cm-1": 260, "symmetry": "Au (∥ c)", "relative_intensity": 0, "raman_active": false, "kinetic_energy": "N 92%", "motion": "shifts NH₂ groups"}, {"frequency_cm-1": 280, "symmetry": "Eg", "relative_intensity": null, "raman_active": true, "kinetic_energy": "N 82%, H 16%", "motion": "shifts NH₂ groups"}, {"frequency_cm-1": 281, "symmetry": "Ag", "relative_intensity": null, "raman_active": true, "kinetic_energy": "N 82%, H 17%", "motion": "shifts NH₂ groups"}, {"frequency_cm-1": 353, "symmetry": "Eg", "relative_intensity": null, "raman_active": true, "kinetic_energy": "N 85%", "motion": "shifts NH₂ groups"}, {"frequency_cm-1": 392, "symmetry": "Ag", "relative_intensity": null, "raman_active": true, "kinetic_energy": "H 89%", "motion": "turns NH₂ groups"}, {"frequency_cm-1": 396, "symmetry": "Eu (⊥ c)", "relative_intensity": 10, "raman_active": false, "kinetic_energy": "H 69%, N 29%", "motion": "turns NH₂ groups"}, {"frequency_cm-1": 415, "symmetry": "Au (∥ c)", "relative_intensity": 18, "raman_active": false, "kinetic_energy": "N 71%, Sn 16%", "motion": "shifts NH₂ groups"}, {"frequency_cm-1": 420, "symmetry": "Eu (⊥ c)", "relative_intensity": 97, "raman_active": false, "kinetic_energy": "N 57%, H 30%", "motion": "shifts NH₂ groups"}, {"frequency_cm-1": 455, "symmetry": "Ag", "relative_intensity": null, "raman_active": true, "kinetic_energy": "N 91%", "motion": "shifts NH₂ groups"}, {"frequency_cm-1": 464, "symmetry": "Eg", "relative_intensity": null, "raman_active": true, "kinetic_energy": "H 97%", "motion": "turns NH₂ groups"}, {"frequency_cm-1": 524, "symmetry": "Au (∥ c)", "relative_intensity": 21, "raman_active": false, "kinetic_energy": "H 94%", "motion": "turns NH₂ groups"}, {"frequency_cm-1": 614, "symmetry": "Eg", "relative_intensity": null, "raman_active": true, "kinetic_energy": "H 88%", "motion": "turns NH₂ groups"}, {"frequency_cm-1": 629, "symmetry": "Eu (⊥ c)", "relative_intensity": 100, "raman_active": false, "kinetic_energy": "H 91%", "motion": "turns NH₂ groups"}, {"frequency_cm-1": 676, "symmetry": "Ag", "relative_intensity": null, "raman_active": true, "kinetic_energy": "H 95%", "motion": "turns NH₂ groups"}, {"frequency_cm-1": 690, "symmetry": "Au (∥ c)", "relative_intensity": 7, "raman_active": false, "kinetic_energy": "H 85%", "motion": "turns NH₂ groups"}, {"frequency_cm-1": 726, "symmetry": "Eg", "relative_intensity": null, "raman_active": true, "kinetic_energy": "H 91%", "motion": "turns NH₂ groups"}, {"frequency_cm-1": 748, "symmetry": "Eu (⊥ c)", "relative_intensity": 6, "raman_active": false, "kinetic_energy": "H 91%", "motion": "turns NH₂ groups"}, {"frequency_cm-1": 780, "symmetry": "Au (∥ c)", "relative_intensity": 2, "raman_active": false, "kinetic_energy": "H 96%", "motion": "turns NH₂ groups"}, {"frequency_cm-1": 808, "symmetry": "Ag", "relative_intensity": null, "raman_active": true, "kinetic_energy": "H 93%", "motion": "turns NH₂ groups"}, {"frequency_cm-1": 1524, "symmetry": "Ag", "relative_intensity": null, "raman_active": true, "kinetic_energy": "H 93%", "motion": "bends NH₂ groups"}, {"frequency_cm-1": 1535, "symmetry": "Eu (⊥ c)", "relative_intensity": 6, "raman_active": false, "kinetic_energy": "H 92%", "motion": "bends NH₂ groups"}, {"frequency_cm-1": 1567, "symmetry": "Eg", "relative_intensity": null, "raman_active": true, "kinetic_energy": "H 93%", "motion": "bends NH₂ groups"}, {"frequency_cm-1": 1577, "symmetry": "Au (∥ c)", "relative_intensity": 10, "raman_active": false, "kinetic_energy": "H 93%", "motion": "bends NH₂ groups"}, {"frequency_cm-1": 3413, "symmetry": "Ag", "relative_intensity": null, "raman_active": true, "kinetic_energy": "H 96%", "motion": "stretches N–H symmetrically"}, {"frequency_cm-1": 3415, "symmetry": "Au (∥ c)", "relative_intensity": 0, "raman_active": false, "kinetic_energy": "H 96%", "motion": "stretches N–H symmetrically"}, {"frequency_cm-1": 3415, "symmetry": "Eg", "relative_intensity": null, "raman_active": true, "kinetic_energy": "H 96%", "motion": "stretches N–H symmetrically"}, {"frequency_cm-1": 3416, "symmetry": "Eu (⊥ c)", "relative_intensity": 2, "raman_active": false, "kinetic_energy": "H 96%", "motion": "stretches N–H symmetrically"}, {"frequency_cm-1": 3508, "symmetry": "Eg", "relative_intensity": null, "raman_active": true, "kinetic_energy": "H 92%", "motion": "stretches N–H antisymmetrically"}, {"frequency_cm-1": 3509, "symmetry": "Au (∥ c)", "relative_intensity": 1, "raman_active": false, "kinetic_energy": "H 92%", "motion": "stretches N–H antisymmetrically"}, {"frequency_cm-1": 3511, "symmetry": "Eu (⊥ c)", "relative_intensity": 5, "raman_active": false, "kinetic_energy": "H 92%", "motion": "stretches N–H antisymmetrically"}, {"frequency_cm-1": 3513, "symmetry": "Ag", "relative_intensity": null, "raman_active": true, "kinetic_energy": "H 92%", "motion": "stretches N–H antisymmetrically"}]}, "structure": {"cell": {"a": 6.869, "c": 5.554}, "sites": [["Cs", "2d", "1/3", "2/3", 0.2402], ["Sn", "1a", 0, 0, 0], ["N", "6g", 0.1071, 0.3028, 0.7824], ["H", "6g", 0.0682, 0.2584, 0.6064], ["H", "6g", 0.1269, 0.7226, 0.7853]], "relaxed_in": "r²SCAN+rVV10", "starting_structure": "a calculated one from the Materials Project"}, "ground_state": {"method": "r²SCAN+rVV10", "program": "dft", "energy_above_hull_meV_per_atom": 0, "magnetic_order": "none"}, "notes_on_the_results": {"notes": ["The second strongest line, at 420 cm⁻¹, is 97% as strong as the strongest, so a small error could make them change places.", "The Born charges, as means over directions and each element's atoms, are 1.33 for Cs, 3.68 for Sn, −1.33 for N and 0.14 for H. A line's dipole needn't follow from the mean Born charges, since their principal values run from −1.76 to −1.09 for N."]}, "run_times": {"this_property": ["r²SCAN+rVV10 finite-difference Γ-point phonons with their ground state (21 atoms, 4×4×4 k-mesh): 2.1 min on 16 vCPUs (AMD EPYC).", "r²SCAN DFPT permittivity and Born charges with their ground state (21 atoms, 4×4×4 k-mesh, further k-points of its own for the field's response): 15 s on 16 vCPUs (AMD EPYC).", "Together these used 38 vCPU-minutes."]}}